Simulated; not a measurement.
{"formula": "PbV(PO4)2", "space_group": "C2/m", "property": "effective masses", "method": {"name": "r²SCAN+U without spin–orbit coupling or phonons, as the bare bands' conductivity masses, averaged over each edge's carriers at 300 K", "program": "The DFT code and BoltzTraP2 26.3.1"}, "notes": ["A carrier's mass is the harmonic mean over directions.", "The distance to the next band is the least at one k-point, among the states within 0.1 eV of the edge.", "The masses are averaged over magnetic domains.", "The moments are held in their order, which a real crystal may have lost at 300 K. Another order, even of nearly the same energy, can halve or double a heavy mass.", "Values are capped at 50 mₑ. A heavier mass is only rough, and the interpolation's noise can make it far too light.", "These masses can depend strongly on the U, and with the same U two codes differed by a quarter in one of our tests. Real carriers in such a crystal may hop as small polarons, which are left out.", "The remaining notes are on the crystal's structure and ground state.", "r²SCAN+U can choose the wrong magnetic order, or give one to a crystal that really has none.", "A U can give moments to a compound with one d electron that really has none, as it does the metal SrVO₃, and VO₂, whose ions really pair."], "caution": "Some of these results are doubtful; see the notes after them.", "values": {"electron_mass_mₑ": 6.2, "electron_masses_by_direction_mₑ": {"along a": 3.1, "along b": 6.9, "normal to the ab plane": "over 50"}, "electron_density_of_states_mass_mₑ": 12, "effective_density_of_conduction_states_at_300_K_per_cm3": 9.9e+20, "distance_to_the_next_conduction_band_of_its_spin_eV": 0.07, "hole_mass_mₑ": 8.0, "hole_masses_by_direction_mₑ": {"along b": 4.0, "at 6° from c": 8.8, "at 6° from the normal to the bc plane": "over 50"}, "hole_density_of_states_mass_mₑ": 14, "effective_density_of_valence_states_at_300_K_per_cm3": 1.3e+21, "distance_to_the_next_valence_band_of_its_spin_eV": 0.65}, "structure": {"cell": {"a": 8.01, "b": 5.207, "c": 7.432, "beta": 94.33}, "sites": [["Pb", "2a", 0, 0, 0], ["V", "2c", 0, 0, 0.5], ["P", "4i", 0.3671, 0, 0.7145], ["O", "4i", 0.2257, 0, 0.5601], ["O", "4i", 0.3061, 0, 0.9017], ["O", "8j", 0.0265, 0.2564, 0.3102]], "relaxed_in": "r²SCAN+U (U = 1 eV on V)", "starting_structure": "a calculated one from the Open Quantum Materials Database"}, "ground_state": {"method": "r²SCAN+U", "program": "dft", "energy_above_hull_meV_per_atom": 0, "magnetic_order": "antiferromagnetic"}, "notes_on_the_results": {"notes": ["Electrons: 3.06 mₑ along a, 6.86 along b and 130 normal to the ab plane, with a harmonic mean of 6.24. Their density-of-states mass, with all bands and valleys, is 11.6 mₑ. At the edge's own wavevector, the next band of its spin lies 0.22 eV higher. Among the states within 0.1 eV of the edge, that vertical distance falls to about 0.07 eV.", "Holes: 3.99 mₑ along b, 8.85 at 6° from c and 96 at 6° from the normal to the bc plane, with a harmonic mean of 8.02. Their density-of-states mass, with all bands and valleys, is 13.7 mₑ. At the edge's own wavevector, the next band of its spin lies 0.98 eV lower. Among the states within 0.1 eV of the edge, that vertical distance falls to about 0.65 eV.", "The gap of these bands, 1.44 eV, is well under HSE06's, 2.98, but HSE06 can overstate the gaps of such compounds, so either may be the nearer.", "The magnetic cell is twice as large as the crystal's primitive cell. That folds the bands, so the next band can be the same one, brought from another wavevector."], "on_the_method": {"known_error": "We have no test on magnets or on bands as narrow as its electrons' and holes', whose masses depend strongly on the functional and the U, and whose real carriers often hop as small polarons."}}, "run_times": {"this_property": ["r²SCAN+U single point with band energies, 5 runs (24 atoms, 128 k-points, spin-polarised): from 19 s (bands at 1 k-point) to 78 s (bands at 320 k-points) on 16 vCPUs (AMD EPYC), summing to 3.7 min.", "BoltzTraP2, band interpolation and Boltzmann transport (24 atoms, 6 bands, 367 irreducible k-points): 4 s on 4 vCPUs (Intel Xeon).", "Together these used 60 vCPU-minutes."]}}